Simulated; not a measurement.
{"formula": "Ca3SiO", "space_group": "Pnma", "property": "point defect", "of": {"defect": "B on Si's site"}, "method": {"name": "r²SCAN supercell at one k-point, searched from several starting structures in PBEsol, corrected for its size, and set against HSE06's band edges", "program": "VASP 6.6.1, with our DFT code for the band edges and the permittivity, and pydefect 0.10.1 for the correction", "known_error": "Twenty-four acceptors' levels were 0.26 eV from measured ones on average, and mostly too deep; formation energies were 0.5 eV off for Schottky and Frenkel pairs, nearly all in halides, and a like calculation of neutral oxygen vacancies was 0.8 eV off."}, "notes": ["Charges from +1 to −1 were calculated, in a supercell of 80 atoms whose images lie 13.3 Å apart. There, at one mean-value k-point, away from Γ, VASP relaxed nine defect structures with PBEsol, and then, with r²SCAN, the best at each charge that the defect held. A relaxation stops, often at its first step in the second functional, once it is predicted to gain under 4 meV more in the first or 8 meV in the second, and that gain is counted. One that runs out of steps may have up to 50 meV left. The size correction (after Kumagai and Oba) uses a static permittivity of 28 to 32 by axis, from our DFT code's perturbation theory with r²SCAN. That functional gives this crystal a direct gap of only 0.33 eV, so the permittivity is a rough one, from a coarse k-mesh that avoids the points of high symmetry.", "O₂ is taken as no richer than at 1000 K and 1 bar, and all else is at 0 K.", "Only the nearest neighbours are listed, so longer bonds may be left out."], "caution": "Some of these results are doubtful; see the notes after them.", "values": {"host_band_gap_eV": 0.61, "stable_charges": [0, -1], "transition_levels": [{"charges": "0/-1", "above_valence_band_eV": 0.17, "below_conduction_band_eV": 0.44}], "formation_energy_with_fermi_level_at_valence_band_top_eV": {"+1": 2.36, "0": 2.19, "-1": 2.37}, "formation_energy_with_fermi_level_in_mid_gap_eV": 2.06, "growth_for_these_energies": {"favours_the_defect": "most", "chemical_potentials_from_elements_at_0_K_eV": {"B": -0.58, "Si": -1.76}, "in_equilibrium_with": ["elemental Ca", "solid CaO from the Materials Project", "solid CaB₄ from the Materials Project"]}, "unpaired_electrons": {"0": 1, "-1": 0}, "capture_of_a_carrier": {"charge_before": 0, "captures": "electron", "zero_phonon_line_eV": 0.44, "relaxation_energy_eV": 0.21, "mean_phonon_energy_meV": 33, "huang_rhys_factor": 6.4, "classical_barrier_to_nonradiative_capture_eV": 0.06, "emission_peak_if_radiative_eV": null, "emission_width_at_300_K_eV": null}}, "structure": {"cell": {"a": 6.638, "b": 9.396, "c": 6.656}, "sites": [["Ca", "4c", -0.0016, 0.25, 0.035], ["Ca", "8d", 0.2366, 0.5177, 0.2634], ["Si", "4c", 0.0055, 0.25, 0.5009], ["O", "4a", 0, 0, 0]], "relaxed_in": "r²SCAN", "starting_structure": "a measured one from the Crystallography Open Database"}, "ground_state": {"method": "r²SCAN", "program": "our DFT code", "energy_above_hull_meV_per_atom": 0, "magnetic_order": "none"}, "notes_on_the_results": {"notes": ["Aligned by the mean electrostatic potential, HSE06's valence-band top lies 0.17 eV below r²SCAN's, and its conduction-band bottom 0.11 eV above r²SCAN's, whose gap is 0.33 eV with the supercell's settings. Unless it is said below, a deep level stays put while those edges move, so its depth changes by that edge's shift.", "No positive state was found to be stable in the gap (though the crossing (+1/0) lies only 0.17 eV inside the valence band).", "At a charge of −1, it has 12 Ca at 2.85 to 3.74 Å, where Si had 12 Ca at 3.10 to 3.56 Å. At a charge of 0, with one unpaired electron and 51% of the atoms' spin on one B, it has 12 Ca at 2.88 to 3.74 Å, where Si had 12 Ca at 3.10 to 3.56 Å.", "At a charge of 0 the defect can capture an electron from the conduction-band bottom, which frees 0.44 eV. The atoms then move, by 1.7 amu^½ Å in mass-weighted distance, and give 0.21 eV to phonons, so the emission peaks at 0.23 eV. Of that relaxation, 0.08 eV is the correction for the cell's size, mostly for the ions' polarisation beyond it. The motion and its forces are only those within the cell. By the forces that set off that motion, the phonons' mean energy is 33 meV, and so the Huang–Rhys factor is 6.4. That makes the band 0.20 eV wide at half its height in the cold, and 0.26 eV at 300 K. The two states' parabolas cross 0.06 eV up, which is the classical barrier to capture without light. Any error in HSE06's gap passes into these energies. Stiff modes rule the phonons' mean energy, so the Huang–Rhys factor is a lower bound. By these energies so much of what the capture frees goes to phonons that it would hardly give light, so its peak and width are only for information. In our tests in GaN, this method's emission peaks were 0.15 to 0.9 eV too low.", "The remaining notes are on the crystal's structure and ground state.", "In r²SCAN, a gap as narrow as this crystal's is often half the real one, or less."]}, "run_times": {"this_property": ["Our DFT code, r²SCAN single point (20 atoms, 24 k-points): 11 s on 4 vCPUs (AMD EPYC).", "Our DFT code, HSE06 single point (20 atoms, 32 k-points): 1.8 min on 16 vCPUs (AMD EPYC).", "Our DFT code, r²SCAN single point with band energies (20 atoms, 54 k-points, bands at 4 k-points): 20 s on 4 vCPUs (AMD EPYC).", "Our DFT code, r²SCAN DFPT permittivity and Born charges with their ground state (20 atoms, 24 k-points): 2.4 min on 16 vCPUs (AMD EPYC).", "Our DFT code, r²SCAN DFPT Γ-point phonons with their ground state (20 atoms, 24 k-points): 23 min on 16 vCPUs (AMD EPYC).", "pydefect, finite-size charge corrections, 11 runs: 2 to 3 s each on 4 vCPUs, summing to 24 s.", "Its runs, timed or not, include those on the perfect crystal, and any on an element, but not those behind its hull of competing phases."]}}